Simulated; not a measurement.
{"formula": "Na2WO4", "space_group": "Fd-3m", "property": "relaxed structure and ground state", "method": {"name": "r²SCANh", "program": "dft", "in_general": "The crystal is relaxed with density functional theory in a plane-wave PAW code, using r²SCANh, a hybrid of r²SCAN with a tenth of exact exchange, with spin. DFT starts from a learned potential's guess (PET-MAD or PET-OMat) where that lies near the starting structure, and from the starting structure too where the guess goes far. A few collinear magnetic orders are tried wherever a moment survives, and the relaxation keeps the starting symmetry unless such an order lowers it. All this is at 0 K, for perfectly ordered crystals, without zero-point energy, spin–orbit coupling, a Hubbard U or long-range dispersion forces. Here r²SCAN relaxes each crystal first and searches its magnetic orders. r²SCANh then relaxes it again on a coarser k-mesh, and its energy is corrected to the usual mesh by the change that r²SCAN shows between the two. That leaves an error of about 2 meV per atom in an insulator, and up to 20 in a metal. Where both functionals give a crystal no moments and a gap of over 0.15 eV, and r²SCAN shows that the coarser mesh displaces its structure, that is corrected in the same way."}, "values": {"volume_Å3_per_atom": 13.34, "density_g_per_cm3": 5.23, "formation_energy_eV_per_atom": -2.317, "band_gap_eV": 6.67, "least_direct_gap_eV": 6.67, "magnetic_order": "none"}, "structure": {"origin_choice": 2, "cell": {"a": 9.073}, "sites": [["Na", "16c", 0, 0, 0], ["W", "8b", 0.375, 0.375, 0.375], ["O", "32e", 0.2619, 0.2619, 0.2619]], "relaxed_in": "r²SCANh", "starting_structure": "a measured one from the Crystallography Open Database", "before_relaxation": {"space_group": "Fd-3m", "origin_choice": 2, "cell": {"a": 9.13}, "sites": [["Na", "16c", 0, 0, 0], ["W", "8b", 0.375, 0.375, 0.375], ["O", "32e", 0.2622, 0.2622, 0.2622]]}}, "measured": ["Measured at 298 K: a = 9.130 Å (Fortes, Acta Crystallographica E, 2015; COD 2240656). The relaxed volume is 1.9% smaller. In the measured cell, the relaxed fractional coordinates put every atom within 0.01 Å of its measured place."], "notes_on_the_results": {"notes": ["Relaxed Na₂WO₄: space group Fd-3m, 14 atoms in the primitive cell, 13.34 Å³ per atom, 5.23 g/cm³", "Neighbours: Na has 6 O at 2.38 Å [NaO₆ octahedron, angles 85 to 95°]. W has 4 O at 1.78 Å [WO₄ tetrahedron]. O has 1 W at 1.78 Å and 3 Na at 2.38 Å. The shortest Na–Na distance is 3.21 Å, Na–W 3.76 Å and W–W 3.93 Å.", "Formation energy: −2.317 eV per atom, from bcc Na (space group Im-3m), bcc W (space group Im-3m) and O₂ molecules.", "Magnetism: no moments.", "r²SCAN had relaxed the crystal to 13.41 Å³ per atom.", "Band gap (r²SCANh): 6.67 eV, direct, at Γ. The conduction bands are as low at a point near k = (0.6, 0, 0), to within 0.01 eV. On this structure r²SCAN's gap is 5.78 eV, and its least direct gap is 5.82 eV. Here k is in the reciprocal axes of the conventional cell."]}, "run_times": {"this_calculation": ["r²SCAN single point, 4 runs (14 atoms): from 2 s (16 k-points) to 13 s (4×4×4 k-mesh, spin-polarised) on 4 vCPUs, summing to 26 s.", "r²SCAN relaxation (14 atoms, 4×4×4 k-mesh, 4 steps): 9 s on 4 vCPUs (AMD EPYC).", "r²SCANh relaxation (14 atoms, 16 k-points, 4 steps): 21 s on 16 vCPUs (AMD EPYC).", "r²SCAN single point with band energies, 2 runs (14 atoms, 4×4×4 k-mesh): 3 s (bands at 8 k-points) and 10 s (bands at 33 k-points) on 4 vCPUs.", "r²SCANh single point with band energies (14 atoms, 3×3×3 k-mesh, bands at 2 k-points): 8 s on 16 vCPUs (AMD EPYC).", "Together these used 11 vCPU-minutes."]}}